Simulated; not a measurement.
{"formula": "EuAcPd4", "space_group": "F-43m", "property": "optical response and colour of a metal", "method": {"name": "r²SCAN", "program": "dft", "known_error": "In our tests on 21 metals, its reflectance near 633 nm missed the measured one by 4 percentage points in the median, but by 19 to 28 in copper, TiN and AuAl₂, and in an earlier test by 38 in VN."}, "notes": ["The spectrum is that of independent particles, without local fields or spin–orbit coupling. The free electrons' damping isn't calculated, but taken as 0.1 eV. The transitions between bands are smeared by 0.1 eV, and their lifetimes, which would smooth peaks and dips, are left out.", "A reflectance is a flat surface's at normal incidence, and the colour is that of its mirror reflection in daylight. They and ε are means over polarisations. The film is free-standing and has that mean ε, and the sunlight is AM1.5G. The sphere is far smaller than the wavelength, and a value for a range is a mean over photon energy.", "These are the figures of the magnetic order that is given, and can change much with that order. The plasma energy and colour can be far off if the moments are false. r²SCAN misplaces the f levels of Eu, so the transitions from or to them are unreliable.", "The lowest plasmon is taken as the first energy at which ε₁ rises through zero with an ε₂ under 2, or under 5 if that zero is sharp. The strongest peak of energy loss can lie far higher. Over 8 eV ε₁ often grazes zero, so the plasmon can be many eV wide, and another zero could have counted. Its energy hasn't been tested against measurement.", "The remaining notes are on the crystal's structure and ground state.", "r²SCAN puts Eu's filled 4f levels too high, which narrows the gap of a compound of divalent Eu or closes it, and its volume can be 5% too small.", "r²SCAN can choose the wrong magnetic order in a metal."], "caution": "The crystal's structure or ground state is in some doubt; see the notes after the results.", "structure": {"cell": {"a": 7.877}, "sites": [["Eu", "4a", 0, 0, 0], ["Ac", "4c", 0.25, 0.25, 0.25], ["Pd", "16e", 0.6254, 0.6254, 0.6254]], "relaxed_in": "r²SCAN", "starting_structure": "a calculated one from the Open Quantum Materials Database"}, "values": {"unscreened_plasma_energy_of_free_electrons_eV": 3.57, "lowest_plasmon_eV": 9.32, "interband_onset_eV": null, "reflectance_percent": {"450 nm": 47, "550 nm": 56, "633 nm": 58, "650 nm": 57}, "permittivity_at_633_nm": {"ε1": -1.5, "ε2": 24}, "interband_ε2": {"0.5 eV": 32, "0.75 eV": 23, "1 eV": 25, "1.25 eV": 31, "1.5 eV": 32, "2 eV": 23, "3 eV": 15, "5 eV": 7.0}, "plasmonic_quality_−ε1/ε2_at_633_nm": 0.06, "colour_CIELAB": {"L*": 79, "a*": 1, "b*": 8, "C*": 8}, "sunlight_absorbed_by_an_opaque_piece_percent": 44, "daylight_through_a_10_nm_film_percent": 25, "absorption_of_a_small_sphere_in_water_um2_per_um3": {"400 to 700 nm": 16, "700 to 1350 nm": 4.2}, "mean_interband_ε2_from_800_to_2500_nm": 28}, "ground_state": {"method": "r²SCAN", "program": "dft", "energy_above_hull_meV_per_atom": 18, "magnetic_order": "ferromagnetic"}, "notes_on_the_results": {"notes": ["The mean ε₁ first rises through zero at 0.70 eV, but with an ε₂ of 28 that is too damped to count as a plasmon. The lowest zero that is sharp, or has little loss, is the plasmon at 9.32 eV.", "Up to 8 eV, the mean ε₂ of the transitions between bands has a local peak of 33 at 1.4 eV. It is already over 1 at 0.3 eV, the lowest energy that is looked at, so no onset is given. A clear window, in which it stays under 1 just above the plasmon, is looked for only where the plasmon lies under 5 eV.", "The absorption of a small sphere of it in water has no strong, clear peak between 0.5 and 5 eV, but rises to 70 μm² per μm³ by 5 eV. The sphere's plasmon needs ε₁ near −3.5 and a small ε₂.", "The remaining notes are on the crystal's structure and ground state.", "Spin–orbit coupling takes the ground state's density of states at the Fermi level from 0.65 to 0.80 per eV per atom. So large a change may come from a sharp peak, and is then unreliable."]}, "run_times": {"this_property": ["r²SCAN single point with independent-particle optics (6 atoms, 1,024 k-points, 80 empty bands, k·p interpolation between the k-points, spin-polarised): 17 min on 4 vCPUs (Intel Xeon)."]}}